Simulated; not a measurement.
{"material": "amorphous SiO₂/largely crystalline HfO₂ with an oxide layer of 75% Zr and 25% Sr", "family": "dipole layers between amorphous silica and largely crystalline hafnia", "design": {"dopant": "Sr", "codopant": "Zr", "share": 75}, "added_cations_1e14_per_cm2": {"Sr": 1.81, "Zr": 5.44}, "method": "Learned potentials made this structure. NEP89 quenched the two films, and PET-MAD relaxed them, and then, with every mass set to 25 u, melted the middle of the stack at 5000 K, held it at 3200 K for 4.5 ps, cooled it to 1400 K in 9 ps and then to 100 K, and relaxed it. r²SCAN at 500 eV (PAW, Γ point, dipole correction) then relaxed it for up to 12 steps, towards 0.12 eV/Å. Atoms tagged 0 stayed where the potentials put them, and those tagged 2 moved as one body. The undoped stacks' and crystalline oxides' values were calculated beforehand in the DFT code, with the same PAW files. A threshold shift is the vacuum step of a blank, which is the same stack with a layer of HfO₂, less this stack's.", "check_against_measurements": "This method missed its check: for six elements, differences between mean shifts were 0.32 V off, where 0.25 was allowed and predicting no change gives 0.44. That supports a large change's direction, and not its size. The other quantities are unchecked. Measured with Sr alone, in other stacks: the most negative of five caps of unknown dose (Kirsch et al., Applied Physics Letters, 2008), whose shifts were 0.25 to 0.6 V in size (Sivasubramani et al., VLSI Symposium 2007). No measured shift was compared for Zr.", "limits": "There is no silicon channel, gate metal or fixed charge, and the layer was put at the interface by hand. The potentials have no explicit long-range electrostatics. PET-MAD's energies favour large dipoles more than r²SCAN's do, so it probably exaggerates differences between layers. The slab's free faces can set its gap. The melt's height is fixed by an assumed volume for each oxide, which the added thickness mostly repeats.", "note": "This is one small glass. Its step scatters from glass to glass by 0.6 to 1.2 V, depending on the layer, so only the mean of many is a prediction. A state's shares are as the DFT code divides it among the atoms, and another division would give other shares.", "zero_of_the_shifts": "The blank only adds HfO₂ to HfO₂, which should shift nothing, yet its vacuum step lies 0.26 ± 0.05 V from that of the stack with no layer, for an unknown cause. So the zero of these shifts is unsure by about that much, and those from the blank were mostly more negative than the measured ones.", "threshold_shift_of_all_cells_V": {"mean": -0.429, "standard_error": 0.064, "cells": 127, "mean_from_the_stack_with_no_layer": -0.161}, "r2SCAN": {"vacuum_step_hafnia_less_silica_eV": -1.017, "slab_gap_eV": 3.923, "highest_filled_state_shares": {"O": 0.93, "Si": 0.01, "Hf": 0.06, "Zr": 0.01, "Sr": 0.0}, "lowest_empty_state_shares": {"O": 0.4, "Si": 0.0, "Hf": 0.6, "Zr": 0.0, "Sr": 0.0}, "threshold_shift_V": 0.051, "largest_force_left_eV_per_angstrom": 0.088, "dopants": {"Sr": {"effective_coordination_number": 6.67, "oxygen_bond_angstrom": 2.661, "share_of_its_oxygens_on_Si": 0.69, "share_of_its_oxygens_on_Hf": 0.46}, "Zr": {"effective_coordination_number": 5.01, "oxygen_bond_angstrom": 2.067, "share_of_its_oxygens_on_Si": 0.54, "share_of_its_oxygens_on_Hf": 0.46}}, "Si_O_Si_bridges": 39, "oxygens_on_one_Si": 18, "O_O_bonds": 0}, "HSE06_on_that_structure": {"vacuum_step_hafnia_less_silica_eV": -1.189, "slab_gap_eV": 4.9}, "structure_from_the_learned_potentials": {"cell_angstrom": [10.5, 10.5, 29.0], "elements": "O Si Si Si O O O Si O O O O O O O Si O O Si Si O O Si O O Si O O Si O Si O Si O Si O O O Si O O O O O Si Si O O O Si O O O O Si O O Si O O O O O Si O Si O Si Si Si O O O O Hf O O O Hf Hf O Hf O Hf Hf O O Hf O O O O Hf O O O O Hf Hf O O O Hf O O Hf O O O O Hf O Hf Hf O O Hf Hf Hf O O O O O O O O O Hf O O Hf Hf Hf Hf O O O O Hf O O O O O O O Zr O O O Zr O O O O O O O Zr Sr Sr O Zr Zr Zr", "tags": "0001010110010101001110110111000101111000000100001001010101111010110001011212121111122222121211121222222211212221121212112122121111212212112221111111111111111111111111", "positions_angstrom": [[7.743, 0.365, 5.521], [9.655, 6.299, 8.14], [7.18, 1.645, 6.396], [8.531, 6.493, 10.969], [1.966, 5.513, 5.723], [2.443, 3.416, 9.621], [10.245, 7.582, 7.355], [3.282, 8.436, 9.682], [4.008, 9.648, 10.48], [6.762, 8.245, 5.327], [7.498, 1.3, 7.974], [1.11, 10.038, 14.076], [8.402, 5.485, 7.489], [6.566, 9.627, 12.447], [0.429, 5.288, 8.061], [9.89, 9.856, 13.864], [3.124, 0.401, 6.747], [3.268, 7.054, 7.485], [3.153, 7.191, 12.431], [10.015, 3.836, 11.703], [7.032, 5.87, 11.163], [9.973, 4.476, 5.77], [6.067, 5.876, 12.496], [6.74, 6.845, 13.623], [5.882, 6.712, 7.314], [1.871, 9.683, 15.605], [8.435, 7.979, 11.586], [7.507, 10.062, 10.059], [1.796, 0.036, 7.617], [5.55, 1.588, 6.197], [4.544, 6.226, 8.072], [2.425, 7.776, 10.997], [3.195, 3.532, 8.164], [9.049, 6.812, 9.496], [0.277, 3.957, 14.481], [9.216, 0.271, 14.988], [10.302, 5.528, 14.646], [1.057, 1.199, 8.512], [6.973, 10.341, 8.523], [4.412, 6.795, 5.187], [4.245, 4.676, 7.69], [9.366, 8.758, 5.335], [4.045, 2.17, 8.272], [4.387, 7.151, 9.457], [7.913, 9.271, 5.916], [8.308, 4.665, 6.092], [7.144, 5.593, 5.288], [2.264, 9.379, 8.663], [5.956, 4.364, 13.07], [2.872, 6.86, 5.908], [5.365, 10.351, 8.165], [4.501, 6.258, 12.159], [7.734, 9.245, 7.564], [4.26, 0.738, 12.875], [6.051, 6.814, 5.702], [0.04, 3.02, 10.392], [7.751, 3.126, 6.066], [7.942, 9.529, 11.577], [1.864, 1.173, 11.065], [2.199, 6.302, 13.361], [9.581, 8.31, 14.144], [1.903, 3.441, 7.152], [8.668, 3.223, 12.283], [0.908, 4.65, 6.629], [9.66, 5.453, 11.536], [5.788, 0.275, 13.311], [0.64, 10.018, 6.646], [0.274, 8.526, 6.155], [4.538, 0.976, 7.315], [1.348, 2.156, 9.881], [1.712, 7.989, 5.517], [9.231, 10.237, 12.372], [0.37, 7.192, 16.649], [2.132, 5.786, 21.992], [10.276, 2.304, 19.629], [10.105, 2.29, 21.785], [2.963, 0.243, 16.236], [2.133, 9.286, 21.994], [4.225, 2.394, 19.711], [2.112, 5.621, 19.365], [6.256, 0.642, 20.171], [9.272, 5.596, 19.809], [5.406, 9.34, 18.105], [3.598, 9.285, 23.392], [6.263, 0.542, 22.29], [7.378, 2.293, 21.993], [4.85, 5.791, 21.808], [6.263, 7.54, 22.29], [1.71, 4.004, 15.22], [4.893, 0.539, 23.765], [0.707, 9.895, 16.788], [7.709, 4.042, 23.809], [7.305, 9.712, 19.014], [5.487, 2.3, 18.192], [0.19, 1.824, 17.697], [7.375, 9.291, 21.995], [2.19, 5.406, 17.455], [3.598, 2.284, 23.392], [8.855, 2.29, 23.373], [10.147, 7.54, 23.74], [7.707, 0.543, 23.808], [10.104, 5.789, 21.785], [3.597, 5.785, 23.39], [4.85, 9.29, 21.809], [9.558, 5.317, 17.937], [1.751, 6.247, 15.48], [2.45, 7.534, 23.808], [6.004, 7.813, 20.163], [2.45, 4.035, 23.808], [4.894, 7.536, 23.765], [1.018, 0.535, 22.273], [6.039, 3.857, 20.233], [0.328, 8.334, 18.164], [1.018, 4.035, 22.27], [2.872, 2.496, 18.128], [2.45, 0.534, 23.813], [7.668, 5.172, 17.216], [8.855, 5.789, 23.372], [1.981, 0.65, 18.134], [3.731, 4.415, 19.544], [10.149, 4.037, 23.741], [7.427, 5.948, 19.185], [10.146, 0.54, 23.74], [4.894, 4.038, 23.766], [5.534, 5.198, 17.639], [4.851, 2.292, 21.809], [3.645, 7.003, 19.519], [7.397, 0.42, 17.428], [4.159, 9.024, 19.623], [0.624, 6.998, 19.804], [2.133, 2.284, 21.994], [5.409, 5.828, 19.625], [1.018, 7.536, 22.27], [8.854, 9.289, 23.373], [7.282, 2.407, 19.373], [7.377, 5.79, 21.993], [2.228, 9.099, 18.715], [0.87, 4.132, 20.115], [7.708, 7.54, 23.807], [6.263, 4.041, 22.291], [10.103, 9.29, 21.785], [4.493, 2.741, 15.648], [1.013, 0.824, 20.057], [8.719, 1.015, 19.573], [6.601, 1.613, 13.076], [7.738, 4.794, 15.214], [3.788, 5.584, 15.487], [7.482, 3.185, 13.859], [0.658, 3.697, 12.882], [5.645, 10.242, 14.855], [8.743, 3.706, 20.135], [3.86, 4.148, 16.926], [7.114, 2.055, 15.566], [9.622, 2.938, 14.976], [8.967, 8.675, 18.778], [8.06, 3.134, 17.671], [3.58, 0.508, 19.609], [2.53, 8.204, 15.564], [7.628, 7.096, 16.386], [8.519, 6.723, 14.713], [5.081, 7.834, 15.465], [3.51, 3.903, 13.487], [3.611, 8.572, 13.13], [8.976, 1.558, 16.466], [5.552, 1.145, 16.362], [2.902, 10.191, 12.013]]}, "structure_after_r2SCAN": {"cell_angstrom": [10.5, 10.5, 29.0], "elements": "O Si Si Si O O O Si O O O O O O O Si O O Si Si O O Si O O Si O O Si O Si O Si O Si O O O Si O O O O O Si Si O O O Si O O O O Si O O Si O O O O O Si O Si O Si Si Si O O O O Hf O O O Hf Hf O Hf O Hf Hf O O Hf O O O O Hf O O O O Hf Hf O O O Hf O O Hf O O O O Hf O Hf Hf O O Hf Hf Hf O O O O O O O O O Hf O O Hf Hf Hf Hf O O O O Hf O O O O O O O Zr O O O Zr O O O O O O O Zr Sr Sr O Zr Zr Zr", "tags": "0001010110010101001110110111000101111000000100001001010101111010110001011212121111122222121211121222222211212221121212112122121111212212112221111111111111111111111111", "positions_angstrom": [[7.743, 0.365, 5.521], [9.655, 6.299, 8.14], [7.18, 1.645, 6.396], [8.373, 6.508, 10.868], [1.966, 5.513, 5.723], [2.422, 3.431, 9.611], [10.245, 7.582, 7.355], [3.269, 8.429, 9.643], [3.971, 9.633, 10.469], [6.762, 8.245, 5.327], [7.498, 1.3, 7.974], [0.921, 10.149, 13.917], [8.402, 5.485, 7.489], [6.439, 9.58, 12.379], [0.429, 5.288, 8.061], [9.715, 9.919, 13.751], [3.124, 0.401, 6.747], [3.268, 7.054, 7.485], [2.934, 7.204, 12.292], [9.83, 3.828, 11.555], [6.844, 5.928, 10.99], [9.973, 4.476, 5.77], [5.848, 5.904, 12.314], [6.497, 6.878, 13.434], [5.882, 6.712, 7.314], [1.658, 9.79, 15.43], [8.312, 7.958, 11.561], [7.455, 10.054, 10.036], [1.796, 0.036, 7.617], [5.55, 1.588, 6.197], [4.544, 6.226, 8.072], [2.3, 7.754, 10.833], [3.195, 3.532, 8.164], [8.987, 6.878, 9.441], [0.013, 3.989, 14.341], [8.953, 0.311, 14.84], [10.048, 5.567, 14.439], [1.057, 1.199, 8.512], [6.973, 10.341, 8.523], [4.412, 6.795, 5.187], [4.245, 4.676, 7.69], [9.366, 8.758, 5.335], [4.045, 2.17, 8.272], [4.403, 7.167, 9.438], [7.913, 9.271, 5.916], [8.308, 4.665, 6.092], [7.144, 5.593, 5.288], [2.264, 9.379, 8.663], [5.732, 4.373, 12.836], [2.872, 6.86, 5.908], [5.365, 10.351, 8.165], [4.267, 6.257, 12.028], [7.734, 9.245, 7.564], [4.136, 0.769, 12.738], [6.051, 6.814, 5.702], [-0.053, 3.07, 10.246], [7.751, 3.126, 6.066], [7.831, 9.512, 11.537], [1.753, 1.255, 11.055], [1.901, 6.35, 13.158], [9.436, 8.369, 14.019], [1.903, 3.441, 7.152], [8.462, 3.21, 12.061], [0.908, 4.65, 6.629], [9.47, 5.438, 11.416], [5.663, 0.283, 13.164], [0.64, 10.018, 6.646], [0.274, 8.526, 6.155], [4.538, 0.976, 7.315], [1.281, 2.203, 9.837], [1.712, 7.989, 5.517], [9.11, 10.274, 12.249], [-0.02, 7.317, 16.387], [1.674, 5.966, 21.72], [9.83, 2.474, 19.363], [9.647, 2.47, 21.513], [2.752, 0.344, 16.059], [1.675, 9.466, 21.723], [3.808, 2.538, 19.454], [1.713, 5.778, 19.107], [5.78, 0.83, 19.906], [8.865, 5.742, 19.525], [4.985, 9.526, 17.846], [3.14, 9.465, 23.12], [5.805, 0.722, 22.018], [6.92, 2.473, 21.721], [4.392, 5.971, 21.536], [5.805, 7.72, 22.019], [1.431, 4.044, 15.1], [4.435, 0.719, 23.493], [0.448, 10.021, 16.54], [7.251, 4.222, 23.537], [6.885, 9.858, 18.806], [5.056, 2.476, 17.919], [-0.246, 1.904, 17.462], [6.917, 9.471, 21.723], [1.83, 5.566, 17.206], [3.14, 2.464, 23.12], [8.397, 2.47, 23.101], [9.69, 7.72, 23.468], [7.249, 0.723, 23.536], [9.646, 5.969, 21.513], [3.139, 5.965, 23.118], [4.392, 9.47, 21.537], [9.155, 5.418, 17.666], [1.418, 6.365, 15.259], [1.992, 7.714, 23.537], [5.601, 8.002, 19.883], [1.992, 4.215, 23.536], [4.436, 7.716, 23.494], [0.561, 0.715, 22.001], [5.61, 4.026, 19.96], [-0.08, 8.476, 17.884], [0.56, 4.215, 21.998], [2.437, 2.635, 17.884], [1.992, 0.715, 23.541], [7.26, 5.264, 16.957], [8.397, 5.969, 23.101], [1.56, 0.797, 17.934], [3.315, 4.562, 19.268], [9.691, 4.217, 23.469], [7.023, 6.109, 18.916], [9.688, 0.72, 23.469], [4.436, 4.219, 23.494], [5.131, 5.353, 17.366], [4.393, 2.472, 21.537], [3.243, 7.154, 19.25], [6.964, 0.573, 17.23], [3.732, 9.182, 19.364], [0.188, 7.138, 19.499], [1.675, 2.464, 21.722], [5.006, 5.985, 19.331], [0.56, 7.716, 21.998], [8.396, 9.469, 23.101], [6.848, 2.563, 19.134], [6.919, 5.97, 21.722], [1.798, 9.24, 18.52], [0.432, 4.299, 19.844], [7.25, 7.72, 23.535], [5.805, 4.221, 22.019], [9.646, 9.47, 21.513], [4.108, 2.823, 15.396], [0.583, 1.004, 19.81], [8.277, 1.166, 19.373], [6.508, 1.579, 12.838], [7.484, 4.877, 14.982], [3.459, 5.667, 15.236], [7.248, 3.225, 13.634], [0.441, 3.688, 12.76], [5.435, 10.285, 14.705], [8.305, 3.866, 19.88], [3.452, 4.227, 16.666], [6.718, 2.156, 15.33], [9.316, 2.998, 14.787], [8.56, 8.875, 18.46], [7.67, 3.245, 17.448], [3.145, 0.66, 19.375], [2.25, 8.287, 15.412], [7.3, 7.183, 16.14], [8.286, 6.807, 14.524], [4.82, 7.866, 15.287], [3.219, 3.946, 13.269], [3.396, 8.568, 13.024], [8.548, 1.642, 16.247], [5.118, 1.209, 16.156], [2.775, 10.225, 11.922]]}, "run_times": ["melt and quench of 2 cells with the learned potential PET-MAD, 64 runs (166 atoms): 2,000 to 5,212 s each on 4 vCPUs (AMD EPYC, Intel Xeon).", "r²SCAN relaxation, 128 runs (166 atoms): 101 to 847 s each on 16 vCPUs (AMD EPYC, Intel Xeon).", "HSE06 single point, 4 runs (166 atoms): 490 to 643 s each on 16 vCPUs (AMD EPYC)."]}